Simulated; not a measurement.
{"stack_from_the_bottom_up": "Al-terminated CuAl2(110) | 4 atomic planes of Ru(0001) | Al-terminated CuAl2(110)", "subject": "The electrical resistance and the adhesion of a thin crystalline layer between two conductors, as at the floor of a via in a chip's wiring.", "series": ["Conductors on both sides of 4 atomic planes of Ru(0001) (what changes is the conductor, and with it the match of the lattices)", "Liners between two crystals of Al-terminated CuAl2(110) (what changes is the liner, which is one sheet, a film of about 1 nm, or a few such films)"], "method": {"structure": "Plane-wave PAW r²SCAN in our DFT code, at 0 K, with a smooth cutoff centred on 450 eV and no spin–orbit coupling. The slab has 50 atoms and 20 Å², with vacuum beyond it and a dipole correction. Its crystals share one plane lattice, at which each bulk was relaxed along the normal. Each lead's outer planes keep that bulk's spacing, and the upper ones move as one block. The rest was relaxed with 36 k-points in the plane and 0.2 eV of Gaussian smearing, without spin.", "search": "The learned potentials PET-MAD-XS and PET-MAD proposed forms, in 360 relaxations and short anneals. Those varied each crystal's translation and twin, and the number of each lead's atoms at its face (by whole formula units), which come from or go to its bulk. 2 of 2 independent searches ended within 0.01 J/m² of PET-MAD's lowest. r²SCAN relaxed 3 forms, and a further search followed. It held a compound lead's face at a fixed, higher count of atoms, in 1 separate run on the same potentials, with 105 relaxations and anneals in all. Added atoms could reach further out by their own volume, but forms whose first layers mixed were set aside. Searches like the first, with that room, went on from its lowest forms for 360 more. r²SCAN relaxed 11 new forms, and the lowest of all that kept both leads' crystals whole is given. The faces, their terminations and orientation, and the repeat were chosen, and not searched. The interfaces were kept sharp, so mixing and reaction weren't tried.", "resistance": "Landauer transmission at zero bias between two semi-infinite perfect crystals, from plane-wave PAW DFT in our DFT code, in r²SCAN, PBEsol and LAK (the meta-GGA of Lebeda, Aschebrock and Kümmel), all on one structure. The junction's potential comes from a slab of 80 atoms, with about 15 Å or more of each crystal, k-points that span 38 Å or more, a Gaussian smearing of 0.1 eV and no search for lower electronic states. Each crystal's potential comes from a bulk run of its own. The plane waves fade out smoothly around 450 eV in r²SCAN, 360 eV in PBEsol and 570 eV in LAK. The conductance per area, G, is averaged over the electrons' energies at 300 K, with the atoms at rest, and is summed over 244 inequivalent k-points in r²SCAN, on a fixed mesh of 22×22. With G₁ and G₂ the perfect crystals' ballistic conductances, the specific resistance is 1/G − (1/G₁ + 1/G₂)/2, a formula that takes the arriving electrons' directions to be randomised. 1 fΩ m² is 10⁻¹⁵ Ω m².", "adhesion": "The work of adhesion parts two materials. A bare lead is left with a perfect, pure face, for which any atoms come from or go to its bulk, and a film stays on its other side. The stack has the same layers from both ends, so only its upper side was parted. Each half keeps the stack's plane lattice, and was shaken and relaxed by r²SCAN, with no search for reconstructions. The energies are single points with 84 k-points and 0.15 eV of smearing, extrapolated to none, each with a search for lower electronic states, which tries other magnetic orders in r²SCAN only. PBEsol and RPBE use r²SCAN's structures, scaled evenly to their own mean volume of the two leads."}, "checks_and_errors": {"resistance": "This method missed its lab check. On sharp joins of 27 pairs of elemental metals, the main method differed from the resistances measured in cold, mostly sputtered multilayers by a factor of 1.8 on average, with 16 too high, and several off by over threefold. A magnet counted by a quarter of the sum of its two spins' resistances. Without the 4 pairs that mix most in those samples the mean factor was 1.6. Where two pairs' measurements differ by over 75%, it ordered them rightly 83% of the time. Through a layer of h-BN it was many orders of magnitude under the one measurement, whose transferred sheet may not have been in clean contact. We found no usable measurement for a conducting liner, a residue or a compound's join. As a second code, SIESTA with TBtrans repeated 88 of our smaller junctions in PBEsol, on the same structures and by the same formula. Of those, 53 had a liner or residue, and 81 were drawn at random. It gave no result on 2 more. It hadn't finished 2 more. Our DFT code's whole resistance differed from SIESTA's by a median 1.9%, and by at most 17%.", "adhesion": "Works of adhesion missed our lab check, on 12 similar pairs, nearly all with Cu. Clean cells at 0 K differed from the measurements, most of which were made hot, by 99% of their size on average (10 too high).", "our_tests_of_these_stacks": "In 12 stacks, longer leads with refined k-points moved the resistance by under 4%, but by 9% through graphene. In eight, denser k-points moved the work by under 1%. Relaxing 4 Å more of each lead moved the work by up to 3%, and the resistance by up to 4% in six joins and by 5, 9 and 21% through three crystalline films. In 11 such stacks drawn at random, a search of twice the effort from another seed found a form over 0.01 J/m² lower once, by 0.08 J/m². The match matters more: Mo(001) | TiN(001) | Mo(001) had about three times the resistance and twice the adhesion with Mo[100] along TiN[110], atom for atom, as with their cube axes aligned, at 8:9 cells. ", "limits": "The film has no vacancies or grain boundaries, and its atoms are at rest, so it lacks a real film's own resistivity, and its resistance needn't rise with its thickness. A real liner is often amorphous, off its formula or oxidised. A small repeat has no widely spaced misfit dislocations, and fixes the crystals' orientation and strain."}, "layers_in_r²SCAN": {"lower CuAl2": {"crystal": "θ phase", "surface_cells": 1, "principal_strains_in_the_plane_percent": [-0.8, -1.5], "strain_along_the_normal_percent": 1.0}, "Ru": {"crystal": "hcp", "surface_cells": 3, "principal_strains_in_the_plane_percent": [3.1, 1.6], "height_from_its_lowest_atom_to_its_highest_A": 6.27, "mean_and_largest_distance_of_an_atom_from_its_crystal's_site_A": [0.03, 0.04], "least_angle_between_its_closest_rows_and_those_of_the_crystal_below_deg": 0}, "upper CuAl2": {"crystal": "θ phase", "surface_cells": 1, "principal_strains_in_the_plane_percent": [-0.8, -1.5], "strain_along_the_normal_percent": 1.0, "least_angle_between_its_closest_rows_and_those_of_the_crystal_below_deg": 0}, "atoms_added_to_the_lower_and_the_upper_lead's_perfect_face": [3, 3]}, "resistance": {"by_method": {"r²SCAN": {"specific_resistance_fOhm_m2": 3.53, "conductance_per_fOhm_m2": 0.2152, "perfect_crystal's_ballistic_conductance_per_fOhm_m2": 0.897, "percent_of_channels_reflected": 76.0, "change_in_the_resistance_on_every_other_k_point_percent": -2.7}, "PBEsol": {"specific_resistance_fOhm_m2": 3.26, "conductance_per_fOhm_m2": 0.2297, "perfect_crystal's_ballistic_conductance_per_fOhm_m2": 0.916, "percent_of_channels_reflected": 74.9, "change_in_the_resistance_on_every_other_k_point_percent": -1.4}, "LAK": {"specific_resistance_fOhm_m2": 3.78, "conductance_per_fOhm_m2": 0.2036, "perfect_crystal's_ballistic_conductance_per_fOhm_m2": 0.885, "percent_of_channels_reflected": 77.0, "change_in_the_resistance_on_every_other_k_point_percent": -1.4}}, "range_across_methods_as_percent_of_their_mean": 14.8, "what_it_adds_to_a_via_of_10_by_10_nm_in_r²SCAN_ohm": 35.3}, "adhesion": {"Ru | upper CuAl2": {"work_of_adhesion_J_m2": {"r²SCAN": 4.67, "PBEsol": 4.81, "RPBE": 3.88}, "work_functions_of_the_parted_faces_in_r²SCAN_eV": {"lower half": 4.86, "upper half": 4.35}}}, "with_copper_for_comparison": {"Cu(111) | 4 atomic planes of Ru(0001) | Cu(111)": {"specific_resistance_fOhm_m2": {"r²SCAN": 1.09, "PBEsol": 1.11, "LAK": 1.06}, "work_of_adhesion_J_m2": {"r²SCAN": 3.29, "PBEsol": 3.53, "RPBE": 2.54}}}, "bonds_and_charges_in_r²SCAN": {"lower CuAl2 | Ru": {"spacing_of_the_two_first_layers_A": 2.04, "their_ranges_of_heights_A": [0.25, 0.01], "pairs_of_the_two_materials": {"Al-Ru": {"shortest_A": 2.53, "within_3.19_A": {"per_nm2": 45.2, "mean_A": 2.59}}}, "atoms_at_the_interface": {"lower CuAl2": {"Al": {"atoms": 3}}, "Ru": {"Ru": {"atoms": 3}}}}, "Ru | upper CuAl2": {"spacing_of_the_two_first_layers_A": 2.04, "their_ranges_of_heights_A": [0.01, 0.25], "pairs_of_the_two_materials": {"Ru-Al": {"shortest_A": 2.53, "within_3.19_A": {"per_nm2": 45.2, "mean_A": 2.59}}}, "atoms_at_the_interface": {"Ru": {"Ru": {"atoms": 3}}, "upper CuAl2": {"Al": {"atoms": 3}}}}, "the leads' deeper relaxed planes": {"lower CuAl2": {"Al": {"atoms": 4}, "Cu": {"atoms": 2}}, "upper CuAl2": {"Al": {"atoms": 4}, "Cu": {"atoms": 2}}}}, "notes": ["The given form has 3 atoms added to each lead's perfect face. That takes diffusion, so a real interface needn't reach it. ", "In r²SCAN, PBEsol and LAK: a crystal's potential in the slab strays from its bulk's by over 0.15 eV somewhere, so the slab may be too short.", "The first layer of a lead with added atoms, whose spacing is given, ends at the widest gap in height that begins within 1 Å of its outermost atom."], "structure": {"about": "The relaxed slab. Its first 7 atoms and its next 7 are perfect crystal, which the lower and the upper lead continue.", "cell_A": [[4.761, 0.0, 0.0], [-2.3805, 4.1812, 0.0], [0.0, 0.0, 43.0]], "atoms_A": [["Al", 0.789, 4.153, 10.784], ["Al", -1.591, 2.812, 9.436], ["Al", 0.789, 1.313, 9.436], ["Al", 0.789, 4.153, 8.087], ["Cu", 1.979, 2.062, 7.293], ["Cu", -0.401, 2.062, 7.293], ["Al", -1.591, 4.153, 6.5], ["Al", 0.026, 2.747, 35.409], ["Al", 2.406, 4.088, 36.757], ["Al", 2.406, 1.406, 36.757], ["Al", 0.026, 2.747, 38.106], ["Cu", 1.216, 0.656, 38.899], ["Cu", 3.596, 0.656, 38.899], ["Al", 2.406, 2.747, 39.693], ["Ru", -0.001, 4.147, 19.963], ["Ru", 2.409, 2.773, 19.973], ["Ru", 0.029, 1.342, 19.968], ["Ru", -1.577, 4.147, 22.072], ["Ru", 0.801, 2.755, 22.062], ["Ru", 3.182, 1.36, 22.062], ["Ru", 0.011, 4.146, 24.131], ["Ru", 2.389, 2.754, 24.121], ["Ru", 0.011, 1.36, 24.131], ["Ru", -1.596, 4.127, 26.22], ["Ru", 0.813, 2.753, 26.23], ["Ru", 3.164, 1.378, 26.225], ["Cu", 1.197, 0.66, 30.318], ["Al", 2.388, 2.749, 31.309], ["Al", 0.013, 4.124, 32.505], ["Al", 0.013, 1.374, 32.506], ["Al", 2.409, 2.747, 33.931], ["Cu", 3.598, 0.654, 34.634], ["Cu", 1.217, 0.659, 34.634], ["Cu", 3.578, 0.657, 30.318], ["Al", 0.008, 1.353, 28.177], ["Cu", 0.006, 2.749, 30.29], ["Al", 0.008, 4.149, 28.178], ["Al", 2.389, 2.751, 28.429], ["Cu", 1.996, 2.059, 15.875], ["Al", -1.575, 4.151, 14.884], ["Al", 0.8, 2.777, 13.687], ["Al", 3.181, 1.345, 13.687], ["Al", -1.594, 4.152, 12.262], ["Cu", -0.403, 2.064, 11.559], ["Cu", 1.978, 2.059, 11.559], ["Cu", -0.385, 2.062, 15.875], ["Al", 3.184, 1.366, 18.016], ["Cu", 0.806, 4.151, 15.903], ["Al", 0.804, 2.751, 18.015], ["Al", -1.577, 4.149, 17.764]]}, "run_times": ["r²SCAN relaxation of a bulk crystal, in our DFT code, 2 runs (6 atoms): 8 to 13 s each on 16 vCPUs (AMD EPYC).", "r²SCAN relaxation of a bulk crystal, in our DFT code (2 atoms): 7 s on 8 vCPUs (AMD EPYC).", "r²SCAN relaxation of the bulk crystals on their common plane lattice, in our DFT code (6 atoms): 56 s on 16 vCPUs (AMD EPYC).", "search for the stack's forms with the learned potentials PET-MAD-XS and PET-MAD, 4 runs (44 to 50 atoms): 171 to 229 s each on 16 vCPUs (AMD EPYC).", "r²SCAN relaxation of the stack, in our DFT code, 3 runs (44 atoms): 75 to 215 s each on 16 vCPUs (AMD EPYC, Intel Xeon).", "search at one count of a lead's atoms with the learned potentials PET-MAD-XS and PET-MAD (50 atoms): 271 s on 16 vCPUs (AMD EPYC).", "r²SCAN relaxation of the stack, in our DFT code, 7 runs (47 to 50 atoms): 11 to 22 s each on one H100.", "r²SCAN single point of a strained bulk crystal, in our DFT code, 2 runs (6 atoms): 66 to 72 s each on 16 vCPUs (AMD EPYC, Intel Xeon).", "r²SCAN single point, in our DFT code, 4 runs (16 to 50 atoms): 191 to 716 s each on 16 vCPUs (AMD EPYC, Intel Xeon).", "r²SCAN relaxation of one of the parted halves, in our DFT code, 2 runs (16 to 31 atoms): 13 to 35 s each on 16 vCPUs (AMD EPYC).", "PBEsol relaxation of a bulk crystal, in our DFT code, 2 runs (6 atoms): 15 s each on 16 vCPUs (AMD EPYC).", "PBEsol single point, in our DFT code, 4 runs (16 to 50 atoms): 139 to 241 s each on 16 vCPUs (AMD EPYC, Intel Xeon).", "RPBE relaxation of a bulk crystal, in our DFT code, 2 runs (6 atoms): 14 to 29 s each on 16 vCPUs (AMD EPYC).", "RPBE single point, in our DFT code, 4 runs (16 to 50 atoms): 101 to 279 s each on 16 vCPUs (AMD EPYC, Intel Xeon).", "PBEsol single point of a strained bulk crystal, in our DFT code, 2 runs (6 atoms): 28 to 46 s each on 16 vCPUs (AMD EPYC, Intel Xeon).", "RPBE single point of a strained bulk crystal, in our DFT code, 2 runs (6 atoms): 59 to 113 s each on 16 vCPUs (Intel Xeon).", "r²SCAN transmission in our DFT code (80 atoms): 28 s on one H100.", "PBEsol transmission in our DFT code (80 atoms): 23 s on one H100.", "LAK transmission in our DFT code (80 atoms): 35 s on one H100.", "r²SCAN transmission in our DFT code (74 atoms): 895 s on 16 vCPUs (AMD EPYC).", "PBEsol transmission in our DFT code (74 atoms): 2,125 s on 16 vCPUs (Intel Xeon).", "LAK transmission in our DFT code (74 atoms): 517 s on 16 vCPUs (AMD EPYC)."]}